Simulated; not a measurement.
{"formula": "Ba2PdCl6", "space_group": "P2_1/c", "property": "relaxed structure and formation energy", "method": {"name": "r²SCAN+rVV10", "program": "dft"}, "notes": ["The hull is built from a list of measured and predicted phases of these elements, in the same method. Most of those were relaxed by a learned potential and then loosely by DFT, which in a few left the potential's cell as it was.", "In our tests the cohesive energies of 22 transition metals missed by 0.4 eV per atom on average, and a compound carries its elements' errors in proportion.", "A label such as Cl1 counts that element's sites, in the structure's order.", "Through its 9 Cl, Ba shares faces with 2 Ba, edges with 2 Ba and 3 Pd, and corners with 8 Ba. Through its 4 Cl, Pd shares edges with 6 Ba.", "The formation energy is relative to bcc Ba, fcc Pd (ferromagnetic in r²SCAN+rVV10, unlike the real metal; the moments lower that metal by about 10 meV per Pd atom) and Cl₂ molecules.", "Our list of phases has no other structure of this formula, so none was compared.", "In our tests on compounds of Rh, Ir, Pd, Pt or Au with oxygen or a halogen, the gap in r²SCAN+rVV10 was typically 30 to 50% narrower than HSE06's, which may itself be too wide."], "values": {"formation_energy_eV_per_atom": -2.244, "energy_above_hull_meV_per_atom": 13, "cohesive_energy_eV_per_atom": 4.11, "band_gap_eV": 1.95, "gap_is_direct": false, "least_direct_gap_eV": 2.01, "density_g_per_cm3": 3.94, "volume_Å3_per_atom": 27.84, "magnetic_order": "none", "dimensions_of_bonding": 3, "is_polar": false, "nearest_neighbours_Å": {"Pd–Cl": 2.31, "Ba–Cl": 3.03}, "neighbours": {"Ba": "9 Cl at 3.03 to 3.38 Å", "Pd": "4 Cl (2 at 2.31 and 2 at 2.32 Å) [PdCl₄ square]", "Cl1": "1 Pd at 2.32 Å and 3 Ba (1 at 3.30, 1 at 3.33 and 1 at 3.38 Å)", "Cl2": "1 Pd at 2.31 Å and 3 Ba (1 at 3.25, 1 at 3.27 and 1 at 3.37 Å)", "Cl3": "3 Ba (1 at 3.03 and 2 at 3.04 Å)"}, "shortest_distances_of_other_pairs_Å": {"Ba–Pd": 3.81}, "lowest_mixture_of_other_formulas": [{"formula": "BaCl2", "space_group": "Pnma", "share_of_atoms": 0.667, "formation_energy_eV_per_atom": -3.03, "structure_is_from": "the Materials Project"}, {"formula": "PdCl2", "space_group": "P2_1/c", "share_of_atoms": 0.333, "formation_energy_eV_per_atom": -0.712, "structure_is_from": "the Materials Project"}], "energy_above_that_mixture_meV_per_atom": 13}, "structure": {"cell": {"a": 9.343, "b": 6.056, "c": 8.857, "beta": 90.59}, "sites": [["Ba", "4e", 0.2739, 0.0699, 0.6274], ["Pd", "2a", 0, 0, 0], ["Cl", "4e", 0.0351, 0.1905, 0.3505], ["Cl", "4e", 0.2412, 0.58, 0.4799], ["Cl", "4e", 0.4197, 0.0834, 0.3238]], "relaxed_in": "r²SCAN+rVV10", "before_relaxation": {"source": "a calculated one from the Open Quantum Materials Database", "space_group": "P2_1/c", "cell": {"a": 9.516, "b": 6.366, "c": 8.718, "beta": 90.92}, "sites": [["Ba", "4e", 0.2744, 0.0618, 0.6249], ["Pd", "2a", 0, 0, 0], ["Cl", "4e", 0.0392, 0.2, 0.3522], ["Cl", "4e", 0.2378, 0.5827, 0.4858], ["Cl", "4e", 0.4342, 0.1324, 0.3309]]}}, "notes_on_the_results": {"notes": ["DFT reaches this structure both by itself and after a learned potential has taken the relaxation's first steps. No distortion of lower symmetry was looked for, except any that an order of spins or orbitals brings, so the crystal may be unstable against one.", "No moments survive from a start with parallel spins.", "The band gap is indirect, from the zone-boundary point k = (0.5, 0, 0) to the zone-boundary point k = (0, 0.5, 0). The least direct gap lies at a point near k = (0, 0.2, 0). Here k is in the reciprocal axes of the conventional cell."], "on_the_method": {"known_error": "On compounds with a large volume per atom in our tests, it missed measured formation enthalpies by 0.06 eV per atom and volumes by 1.7% on average. Its competing phases and elements may have used any of our builds. Put on one zero, their energies agreed within 0.13 meV per atom in nine of ten, but about one magnetic run in fifty ended in another state."}}, "run_times": {"relaxation_and_ground_state": ["The learned potential PET-MAD, first guess at the structure, which DFT may not use (18 atoms): 16 s on 4 vCPUs (AMD EPYC).", "r²SCAN+rVV10 single point, 3 runs (18 atoms): from 11 s (24 k-points, spin-polarised) to 15 s (72 k-points) on 16 vCPUs (Intel Xeon), summing to 39 s.", "r²SCAN+rVV10 relaxation, 2 runs (18 atoms): 13 s (12 k-points, 5 steps) and 17 s (24 k-points, 6 steps) on 16 vCPUs (Intel Xeon).", "r²SCAN+rVV10 single point with band energies, 3 runs (18 atoms, 24 k-points): from 11 s (bands at 9 k-points) to 28 s (bands at 56 k-points) on 16 vCPUs (Intel Xeon), summing to 57 s.", "Together these used 35 vCPU-minutes."]}}